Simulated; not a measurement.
{"formula": "Ba4Ru3O10", "space_group": "Cmce", "property": "relaxed structure and ground state", "method": {"name": "MS2", "program": "VASP 6.6.1", "in_general": "The crystal is relaxed with density functional theory in VASP, a plane-wave PAW code, using MS2, a meta-GGA functional, with spin. DFT starts from a learned potential's guess (PET-MAD or PET-OMat) where that lies near the starting structure, and from the starting structure too where the guess goes far. A few collinear magnetic orders are tried wherever a moment survives, and the relaxation keeps the starting symmetry unless such an order lowers it. All this is at 0 K, for perfectly ordered crystals, without zero-point energy, spin–orbit coupling, a Hubbard U or long-range dispersion forces. VASP gives the energies, forces and stresses, and our own optimiser moves the atoms and the cell, with the stress corrected for the finite cutoff. In our tests, runs on one structure settled in states up to 0.17 eV per atom apart, and volumes were up to 8% too small."}, "structure": {"cell": {"a": 5.795, "b": 13.19, "c": 13.055}, "sites": [["Ba", "8f", 0, 0.0341, 0.3614], ["Ba", "8f", 0, 0.2403, 0.1106], ["Ru", "4a", 0, 0, 0], ["Ru", "8f", 0, 0.1235, 0.8522], ["O", "8e", 0.25, 0.3787, 0.25], ["O", "8f", 0, 0.0344, 0.1527], ["O", "8f", 0, 0.2323, 0.3548], ["O", "16g", 0.2327, 0.1106, 0.9657]], "relaxed_in": "MS2", "starting_structure": "a calculated one from the Materials Project", "before_relaxation": {"space_group": "Cmce", "cell": {"a": 5.823, "b": 13.325, "c": 13.107}, "sites": [["Ba", "8f", 0, 0.0352, 0.3616], ["Ba", "8f", 0, 0.2403, 0.1118], ["Ru", "4a", 0, 0, 0], ["Ru", "8f", 0, 0.1233, 0.8515], ["O", "8e", 0.25, 0.3796, 0.25], ["O", "8f", 0, 0.034, 0.1518], ["O", "8f", 0, 0.2334, 0.353], ["O", "16g", 0.2308, 0.1099, 0.9651]]}}, "values": {"volume_Å3_per_atom": 14.67, "density_g_per_cm3": 6.74, "formation_energy_eV_per_atom": -2.066, "band_gap_eV": 0.17, "least_direct_gap_eV": 0.21, "magnetic_order": "ferromagnetic", "net_spin_moment_μB_per_formula_unit": 4.0, "largest_atomic_spin_moment_μB": 0.9}, "notes_on_the_results": {"notes": ["Relaxed Ba₄Ru₃O₁₀: space group Cmce, 34 atoms in the primitive cell, 14.67 Å³ per atom, 6.74 g/cm³", "Neighbours: Ba1 has 10 O at 2.62 to 2.92 Å. Ba2 has 11 O at 2.69 to 3.36 Å. Ru1 has 6 O at 2.04 Å and 2 Ru at 2.53 Å [RuO₆ octahedron, angles 83 to 97°]. Ru2 has 6 O at 1.90 to 2.08 Å and 1 Ru at 2.53 Å [RuO₆ octahedron, angles 84 to 95°]. O1 has 2 Ru at 1.97 Å (178° apart) and 4 Ba (2 at 2.90 and 2 at 2.96 Å). O2 and O4 have 2 Ru at 2.01 to 2.08 Å (75 to 77° apart) and 4 Ba at 2.69 to 2.92 Å. O3 has 1 Ru at 1.90 Å and 5 Ba (1 at 2.62 and 4 at 2.93 to 3.36 Å). The shortest Ba–Ru distance is 3.44 Å and Ba–Ba 3.73 Å.", "Formation energy: −2.066 eV per atom, from bcc Ba (space group Im-3m), hcp Ru (space group P6_3/mmc) and O₂ molecules.", "Magnetism: undecided, since the lowest states are too close to rank with confidence. The results here are for one of them, which is ferromagnetic, with a net moment of 4.00 μB per formula unit (μ₀M = 0.187 T). The pairs that O bridges at over 140° are Ru–O–Ru at 3.94 Å (178°). The moments within atomic spheres, whose radii are about 0.4 of each atom's shortest bond and so grow with it, are Ru1 0.10, Ru2 0.90, O1 0.20, O2 0.07, O3 0.18, O4 0.08 μB.", "This is the lowest state found from 11 collinear starts. On the structure relaxed from parallel spins, rougher runs with fewer k-points give the states these energies in meV per magnetic atom, by the share of Ru2–Ru2 pairs that are opposed: none at 3.94 Å, none at 5.05 Å and all at 5.87 Å, −2.5; parallel, 0; half at 3.94 Å, none at 5.05 Å and half at 5.87 Å, +9.4; none at 3.94 Å, all at 5.05 Å and all at 5.87 Å, +10.0; all at 3.94 Å, all at 5.05 Å and all at 5.87 Å, +11.5. The differences below zero are too small for those runs to tell, and weren't followed up. The list leaves out further states, from +12.3 up. The atoms that count as magnetic here are 2/3 of the Ru.", "Band gap (MS2): 0.17 eV, indirect, from a point near k = (0.55, 0, 0) to a point near k = (0.3, 0, 0). At their nearest, the two edges' k-points lie 0.27 Å⁻¹ apart. Both edges belong to the minority spin. The least direct gap within one spin is 0.21 eV, at a point near k = (0.2, 0, 0). Here k is in the reciprocal axes of the conventional cell."]}, "run_times": {"this_calculation": ["The learned potential PET-MAD, first guess at the structure, which DFT may not use (34 atoms): 12 s on 4 vCPUs (AMD EPYC).", "VASP, MS2 single point, 5 runs (34 atoms, light settings): from 16 min (16 k-points) to 24 min (16 k-points, spin-polarised) on 4 vCPUs (AMD EPYC), summing to 1.7 h.", "VASP, MS2 single point, 11 runs (spin-polarised): from 9.8 min (34 atoms, 16 k-points, light settings) to 2.3 h (68 atoms, 24 k-points) on 16 vCPUs (AMD EPYC), summing to 8.4 h.", "The learned potential PET-OMat, finite-difference Hessian to precondition DFT's relaxation, 5 runs: from 9 s (34 atoms) to 16 s (68 atoms) on 4 vCPUs (AMD EPYC), summing to 64 s.", "VASP, MS2 relaxation, 4 runs (34 atoms): from 26 min (48 k-points, 3 steps) to 76 min (24 k-points, spin-polarised, 6 steps) on 16 vCPUs, summing to 3.5 h.", "VASP, MS2 relaxation (68 atoms, 12 k-points, spin-polarised, 6 steps): 4.8 h on 32 vCPUs (Intel Xeon).", "VASP, MS2 single point with band energies (34 atoms, 48 k-points, bands at 116 k-points, spin-polarised): 2.2 h on 16 vCPUs (AMD EPYC).", "Together these used 385 vCPU-hours."]}}